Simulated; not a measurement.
{"material": "amorphous WO₃", "defect": "F in place of O", "method": "These results are calculated by density functional theory, in the hybrid HSE06 unless a key names another functional. The film is modelled by 6 periodic cells, with no surface, which were chosen from 7 for a low energy and a wide gap. First the learned potential PET-MAD-S 1.6 quenched them from the melt at about 70 K/ps, with springs to keep hot anions from pairing. r²SCAN then aged each by keeping whichever of over 100 local disturbances lowered it, and r²SCAN+rVV10 relaxed it to zero stress. Plain r²SCAN then relaxed its atoms once more. Each site is a random O atom of a cell. The film only relaxes about the defect, and isn't melted or annealed with it, so an impurity that was there during growth may be bonded otherwise. Our plane-wave PAW DFT code relaxed each charge at fixed volume and spin, first in r²SCAN (500 eV) from distorted starts and from the neighbouring charges' structures, and then in HSE06 (450 eV) from the best of those, at Γ. Spin–orbit coupling and zero-point motion are left out. Charged cells have Kumagai and Oba's correction, and vertical levels that of Gake et al., both in our own code, with the film's dielectric constants from perturbation theory in r²SCAN, at Γ in one to three of its cells.", "known_error": "In our tests, mostly on vacancies, H and main-group guests in oxides and nitrides, a site's thermodynamic level in HSE06 moved by 0.05 eV in VASP at the same structures (root mean square), by 0.2 in a cell four times as large, and by 0.2 with 60% more starts, which moved a mean of six sites by 0.1. Most hardly moved, and a few by 1 eV or more. Those starts moved HSE06's vertical levels by 0.4 eV, and formation energies in both HSE06 and r²SCAN by 0.2, apart from two sites in Si₃N₄. Where we compared them, HSE06's gaps of such cells lay from about 1.5 eV under measured ones (SiO₂ and AlN) to about 1 over (Nb₂O₅), so whether a level near an edge is in a real film's gap isn't settled.", "check_against_measurements": "In HSE06, eleven vertical levels in amorphous oxides were 0.9 eV from measured absorption, photoemission and detrapping energies (root mean square), which misses our bar of 0.6, though an absorption also has the attraction that these leave out. The error in a change was 1.2 eV, against 2.1 for predicting none. HSE06's thermodynamic levels in two silicate glasses failed against redox potentials in melts: under 80% of pairs were in order, and changes were worse than predicting none. A melt compensates each charge and these cells don't, and the errors follow the defect's charge, by about 1 eV for each unit.", "definitions": "A level is the Fermi level at which two relaxed charges are equal in energy, whatever barrier lies between them. A vertical level keeps the atoms of its first charge, and has no attraction between electron and hole. Each method's edges are its own highest filled and lowest empty levels of the same cell with nothing added. They can be tail states, and they and the film's own traps can lie on the miscoordinated atoms that a fast quench leaves. U is the level at which a charge gains an electron less that at which it loses one. It is given only at sites where every carrier is on or beside the defect, so its mean needn't be the difference of the mean levels. A carrier counts as spread if under about half of it lies in a sphere of 15 atoms' volume. So small a cell can't hold a shallow, hydrogen-like state. A state with no unpaired electron is spin-restricted. Each method has its own state of each charge, which is the lowest that it found, except that one with a spread carrier has to be 0.7 eV lower to count, and one with a carrier trapped elsewhere 0.5 eV. Charges that weren't tried can be lower, as the film itself can trap further carriers. A bond is any contact within 0.45 Å of the covalent radii's sum that no third atom bridges at over 80°. Formation energies have the Fermi level at the method's own valence edge, and exchange atoms with F₂ molecules and O₂ molecules. They leave out what the glass itself gained, where undoing the defect shows a gain. An atom's spin or share is that in its Voronoi cell.", "charges_tried": ["+1", "0", "−1"], "site": "1 of 6", "place_angstrom": [0.39, 8.53, 13.76], "bonds_of_the_O_that_was_there_in_r2scan": "W at 1.76, W at 2.20 Å", "the_host_cells_atoms_by_number_of_bonds_in_r2scan": {"O": {"1": 15, "2": 64, "3": 2}, "W": {"4": 1, "5": 11, "6": 15}}, "structure_before_relaxing_made_from_the_r2scan_host": {"lattice_angstrom": [[7.698, -0.561, 0.898], [-0.561, 14.321, 0.004], [0.907, 0.011, 14.801]], "positions_angstrom": {"O1": [1.35, 9.5, 7.92], "O2": [3.73, 1.76, 2.95], "O3": [6.06, 6.35, 1.94], "O4": [3.58, 9.76, 12.14], "O5": [6.29, 10.19, 11.89], "O6": [10.1, 3.61, 9.81], "O7": [5.3, 1.0, 10.21], "O8": [7.81, 2.11, 10.06], "O9": [10.26, 9.09, 4.66], "O10": [-0.92, -0.09, 4.93], "O11": [8.85, 5.37, 15.01], "O12": [6.98, 7.35, 10.54], "O13": [1.47, 10.93, 5.85], "O14": [10.16, 1.88, 11.82], "O15": [6.04, 0.47, 13.98], "O16": [12.64, 7.96, 5.04], "O17": [3.41, 7.59, 2.33], "O18": [2.94, 11.73, 7.85], "O19": [9.33, 4.67, 7.25], "O20": [7.71, 2.51, 12.82], "O21": [6.68, 5.74, 7.9], "O22": [13.32, 10.51, 4.89], "O23": [8.38, 12.3, 5.19], "O24": [4.68, 11.65, 13.75], "O25": [2.79, 12.42, 12.19], "O26": [9.25, 10.91, 2.98], "O27": [7.54, -0.59, 10.08], "O28": [14.45, 11.84, 2.8], "O29": [15.32, 9.04, 5.65], "O30": [7.5, 1.92, 3.49], "O31": [13.77, 7.51, 7.34], "O32": [2.96, 8.09, 13.92], "O33": [8.05, 4.69, 2.91], "O34": [3.86, 0.63, 12.33], "O35": [0.86, 11.74, 9.44], "O36": [11.8, 11.4, 2.44], "O37": [4.53, 11.26, 10.05], "O38": [1.59, 0.71, 1.72], "O39": [5.66, 7.35, 14.58], "O40": [6.41, 5.96, 4.95], "O41": [5.16, 14.16, 3.34], "O42": [6.26, 4.53, 14.89], "O43": [10.97, 11.66, 4.98], "O44": [2.15, 10.61, 14.28], "O45": [1.21, 7.3, 3.85], "O46": [2.71, 8.28, 6.01], "O47": [2.48, 6.06, 0.59], "O48": [1.61, 8.01, 11.43], "O49": [3.02, 2.79, 6.29], "O50": [3.92, 9.3, 8.51], "O51": [3.57, -0.01, 6.26], "O52": [0.04, 13.15, 12.0], "O53": [5.75, 1.41, 7.74], "O54": [9.5, 4.7, 12.18], "O55": [-0.97, 11.02, 7.58], "O56": [8.79, 0.45, 14.3], "O57": [4.68, 4.62, 6.33], "O58": [1.46, 1.26, 4.37], "O59": [5.32, 12.97, 8.17], "O60": [3.41, 4.15, 13.48], "O61": [2.15, 3.82, 3.98], "O62": [4.08, 6.82, 7.68], "O63": [5.48, 3.75, 3.25], "O64": [5.77, 1.68, 1.38], "O65": [7.61, 4.64, 10.55], "O66": [0.95, 3.47, 14.45], "O67": [15.32, 14.36, 8.68], "O68": [1.82, 7.13, 9.02], "O69": [3.18, 13.22, 14.75], "O70": [7.22, 6.05, 12.89], "O71": [12.82, 10.08, 7.37], "O72": [0.56, 13.01, 6.88], "O73": [9.86, 2.79, 2.2], "O74": [5.25, 1.82, 5.08], "O75": [3.35, 1.48, 8.54], "O76": [2.06, 13.84, 10.21], "O77": [3.59, 6.15, 4.65], "O78": [10.97, 9.08, 1.63], "O79": [5.22, 13.01, 11.88], "O80": [1.01, 10.56, 11.9], "W81": [2.88, 4.51, 5.45], "W82": [3.47, 1.08, 10.26], "W83": [5.54, 6.21, 6.75], "W84": [8.1, 6.28, 11.2], "W85": [1.76, 9.12, 12.82], "W86": [7.0, 0.78, 9.23], "W87": [1.99, 2.05, 2.68], "W88": [13.01, 11.81, 3.7], "W89": [4.63, 11.38, 8.18], "W90": [3.36, 11.4, 15.31], "W91": [4.3, 1.49, 6.63], "W92": [13.62, 8.93, 6.13], "W93": [6.47, 5.24, 3.3], "W94": [7.61, 1.66, 14.37], "W95": [0.75, 11.34, 7.63], "W96": [2.8, 7.82, 4.11], "W97": [1.26, 12.29, 11.23], "W98": [5.77, 1.7, 3.2], "W99": [4.83, 11.04, 11.89], "W100": [2.71, 8.23, 7.85], "W101": [3.22, 7.78, 0.5], "W102": [7.18, 5.96, 14.72], "W103": [0.7, -0.03, 5.43], "W104": [4.22, 13.72, 13.23], "W105": [9.05, 3.36, 11.13], "W106": [2.44, 4.53, 14.81], "W107": [9.48, 10.79, 4.98], "F108": [0.39, 8.53, 13.76]}}, "gap_in_hse06_ev": 3.86, "gap_in_r2scan_ev": 2.8, "levels": [{"charges": "+1/0", "above_valence_edge_in_hse06_ev": 3.6, "below_conduction_edge_in_hse06_ev": 0.25, "above_valence_edge_in_r2scan_ev": 2.62, "notes_on_hse06": ["Here the spin changes on the atoms beside the F, and hardly on the F itself."]}, {"charges": "0/−1", "above_valence_edge_in_hse06_ev": 3.61, "below_conduction_edge_in_hse06_ev": 0.24, "above_valence_edge_in_r2scan_ev": 2.87, "notes_on_hse06": ["Here a carrier lies mainly on the film's atoms beyond the defect's first neighbours at charge −1, in a trap that the film has anyway or that the defect made."]}], "vertical_levels": [{"from_charge": "0", "to_charge": "+1", "above_valence_edge_in_hse06_ev": 2.66, "below_conduction_edge_in_hse06_ev": 1.2}], "states_in_hse06": [{"charge": "+1", "unpaired_electrons": 0, "lowest_of_the_charges_tried_at_fermi_levels": "below 3.60 eV", "formation_energy_in_hse06_ev": -3.99, "formation_energy_in_r2scan_ev": -3.18, "correction_included_in_hse06_ev": 0.05, "bonds_of_the_added_F": "W at 1.95, W at 2.37 Å", "unpaired_electrons_tried_in_either_method": [0], "starts": {"HSE06": 1, "r²SCAN": 7}, "largest_force_ev_per_angstrom": 0.023, "relaxed_positions_of_atoms_that_moved_over_0.15_angstrom": {"O2": [3.75, 1.99, 3.0], "O7": [5.35, 1.16, 10.24], "O17": [3.19, 7.58, 2.35], "O25": [2.93, 12.4, 12.08], "O39": [5.7, 7.43, 14.73], "O45": [1.1, 7.36, 4.07], "O55": [-0.91, 10.85, 7.61], "W85": [2.0, 9.21, 12.72], "F108": [0.42, 8.68, 13.73]}}, {"charge": "0", "unpaired_electrons": 1, "carriers": "on or beside the defect", "lowest_of_the_charges_tried_at_fermi_levels": "above 3.60 eV and below 3.61 eV", "formation_energy_in_hse06_ev": -0.38, "formation_energy_in_r2scan_ev": -0.56, "bonds_of_the_added_F": "W at 2.00, W at 2.27 Å", "atoms_with_most_spin": [{"atom": "W85", "spin": 0.62, "from_the_added_atom_angstrom": 2.0, "bonds": "O at 1.76, O at 1.91, O at 1.93, O at 1.93, F at 2.00, O at 2.08 Å"}], "other_minima": [{"uncorrected_energy_over_this_in_hse06_ev": -0.18, "unpaired_electrons": 1, "carriers": "some trapped elsewhere in the film"}], "unpaired_electrons_tried_in_either_method": [1], "starts": {"HSE06": 3, "r²SCAN": 9}, "largest_force_ev_per_angstrom": 0.022, "relaxed_positions_of_atoms_that_moved_over_0.15_angstrom": {"O2": [3.74, 1.98, 3.0], "O7": [5.37, 1.14, 10.23], "O17": [3.16, 7.58, 2.37], "O25": [2.93, 12.44, 12.1], "O45": [1.09, 7.37, 4.09], "O80": [1.12, 10.61, 11.78], "W85": [1.97, 9.17, 12.73]}}, {"charge": "−1", "unpaired_electrons": 0, "carriers": "some trapped elsewhere in the film", "lowest_of_the_charges_tried_at_fermi_levels": "above 3.61 eV", "formation_energy_in_hse06_ev": 3.23, "formation_energy_in_r2scan_ev": 2.31, "correction_included_in_hse06_ev": 0.05, "bonds_of_the_added_F": "W at 1.96, W at 2.36 Å", "trapped_pairs": [{"what": "a pair of electrons", "mainly_on": [{"atom": "W90", "share": 0.15, "from_the_added_atom_angstrom": 4.3, "bonds": "O at 1.77, O at 1.85, O at 1.90, O at 1.98, O at 2.03, O at 2.04 Å"}, {"atom": "W101", "share": 0.14, "from_the_added_atom_angstrom": 4.1, "bonds": "O at 1.76, O at 1.81, O at 1.87, O at 1.88, O at 1.90 Å"}, {"atom": "W107", "share": 0.14, "from_the_added_atom_angstrom": 6.1, "bonds": "O at 1.71, O at 1.85, O at 1.89, O at 1.95, O at 1.98, O at 2.28 Å"}, {"atom": "W96", "share": 0.13, "from_the_added_atom_angstrom": 6.2, "bonds": "O at 1.68, O at 1.87, O at 1.89, O at 1.97, O at 1.99, O at 2.31 Å"}]}], "other_minima": [{"uncorrected_energy_over_this_in_hse06_ev": 0.02, "unpaired_electrons": 2}], "unpaired_electrons_tried_in_either_method": [0, 2], "starts": {"HSE06": 2, "r²SCAN": 13}, "largest_force_ev_per_angstrom": 0.04, "relaxed_positions_of_atoms_that_moved_over_0.15_angstrom": {"O2": [3.76, 1.98, 3.02], "O5": [6.35, 10.35, 11.76], "O7": [5.36, 1.2, 10.23], "O13": [1.19, 10.89, 5.81], "O17": [3.05, 7.59, 2.32], "O18": [2.95, 11.57, 7.7], "O25": [2.93, 12.42, 12.05], "O27": [7.42, -0.51, 9.96], "O29": [15.25, 8.94, 5.5], "O39": [5.76, 7.45, 14.8], "O45": [1.06, 7.39, 4.14], "O47": [2.52, 6.01, 0.41], "O52": [0.16, 13.19, 11.86], "O59": [5.28, 12.84, 8.02], "O60": [3.3, 4.01, 13.47], "O76": [2.19, 13.91, 10.17], "W85": [2.01, 9.21, 12.7], "W86": [7.05, 0.92, 9.16], "W89": [4.62, 11.27, 8.07], "W92": [13.6, 8.81, 6.03], "W97": [1.37, 12.32, 11.1], "W99": [4.9, 11.19, 11.78]}}]}